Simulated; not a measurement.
{"formula": "TaW7", "space_group": "Im-3m", "property": "lattice thermal conductivity", "of": {"temperature_K": 300}, "method": {"name": "the phonons' Boltzmann equation with three-phonon, four-phonon and isotope scattering but none by electrons, and wave-like tunnelling between branches, on forces from r²SCAN", "program": "The DFT code, phono3py 4.13 and FourPhonon 1.3, with our own scripts for the force constants", "known_error": "In our test on six metals, against the lattice's part in published calculations that have the electrons' scattering, three came within 15% and three were about 2 to 4 times too high, and four carbides and nitrides that we checked for their high values were 4 to 9 times too high."}, "notes": ["The conductivity is the ordered model's. Scattering by disorder is left out, so the disordered alloy's may be several times lower, above all where it mixes unlike masses.", "The conductivity is a mean over directions, for the perfect lattice as it is at 0 K, whether or not that survives to this temperature.", "The force constants were fitted to the forces in 62 randomly displaced supercells, without the long-range forces of Born charges, which need a gap.", "In r²SCAN the crystal has no gap, or one of under 0.1 eV. Heat that electrons carry, which is most of a good metal's, is left out, and so is their scattering of phonons. In our test, InAs, InSb and black phosphorus, whose calculated gaps are under 0.1 eV, came within 13% of their measured conductivities. Cu, TiC and θ-TaN came within 15% of the lattice's part in published calculations that have that scattering, but W was 4 times as high. Al was about 2 to 3.5 times as high as published even without it. TiN, HfN, TaC and NbC, which were checked for their high values, were 4 to 9 times as high as published lattice parts.", "The strongest bonds set the cubic forces' share, which says little of a loosely held atom.", "The carriers' medians are weighted by the heat that each mode carries, and that of the free path needn't be the product of the other two. These medians follow whichever modes still carry the heat, so more scattering can raise them.", "Branches are counted from the lowest at each wavevector.", "The phonons' mesh has 1,331 wavevectors, and a listed mode's share of the heat is that of all its equivalent wavevectors together. The modes nearest Γ also stand for the longer waves that the mesh misses, so their shares, and those of the lowest frequencies, depend on the mesh.", "Tunnelling between branches is in the conductivity, and is left out of the shares of the heat and of the medians. Tunnelling isn't calculated again for any figure in grains, with one isotope or without four-phonon scattering.", "The grains' walls are taken to scatter every phonon.", "This cell is nearly made up of copies of a smaller one, whose branches it folds together, so tunnelling's share isn't settled. In our test, on structures that a learned potential relaxed and with its forces, practically pure MgO, Si and AlN in cells of 16 to 64 atoms got 11 to 25% less conductivity than in their own cells, and up to 22% of it counted as tunnelling, against under 1%.", "The heat capacity and the diffusivity too are the vibrations' alone.", "The supercells' electrons are smeared by 0.2 eV, which weakens any anomaly that comes from the Fermi surface.", "Wavevectors q are in the reciprocal axes of the conventional cell.", "The values leave out spin–orbit coupling."], "caution": "Some of these results are doubtful; see the notes after them.", "values": {"conductivity_W_per_m_K": 110, "isotopically_pure_conductivity_W_per_m_K": 140, "conductivity_in_100_nm_grains_W_per_m_K": 45, "lattice_thermal_diffusivity_mm2_per_s": 45, "isochoric_heat_capacity_MJ_per_m3_K": 2.44, "heat_carriers": {"median_free_path_nm": 150, "median_speed_km_per_s": 2.4, "median_lifetime_ps": 61, "percent_of_heat_capacity_that_carries_half_the_heat": 9.4}, "frequency_below_which_heat_is_carried_cm-1": {"50%": 127, "90%": 178}, "percent_of_heat_by_frequency_cm-1": {"0 to 40": 8, "40 to 60": 4, "60 to 80": 5, "80 to 100": 12, "100 to 120": 14, "120 to 140": 18, "140 to 160": 18, "160 to 180": 12, "180 to 200": 7, "over 200": 1}, "percent_of_heat_by_branch": {"1": 13, "2": 12, "3": 22, "4": 6, "5": 6, "6": 6, "7 to 24": 35}, "modes_that_carry_the_most_heat": [{"branch": 3, "at": "q = (1/11, 1/11, 0)", "equivalent_wavevectors": 12, "frequency_cm-1": 35, "speed_km_per_s": 5.1, "lifetime_ps": 290, "percent_of_heat": 3.6}, {"branch": 3, "at": "q = (5/11, 2/11, 1/11)", "equivalent_wavevectors": 48, "frequency_cm-1": 127, "speed_km_per_s": 4.1, "lifetime_ps": 71, "percent_of_heat": 1.7}, {"branch": 3, "at": "q = (4/11, 3/11, 1/11)", "equivalent_wavevectors": 48, "frequency_cm-1": 117, "speed_km_per_s": 4.2, "lifetime_ps": 69, "percent_of_heat": 1.7}, {"branch": 3, "at": "q = (3/11, 2/11, 1/11)", "equivalent_wavevectors": 48, "frequency_cm-1": 89, "speed_km_per_s": 4.6, "lifetime_ps": 54, "percent_of_heat": 1.6}, {"branch": 5, "at": "q = (5/11, 4/11, 1/11)", "equivalent_wavevectors": 48, "frequency_cm-1": 143, "speed_km_per_s": 3.7, "lifetime_ps": 61, "percent_of_heat": 1.2}, {"branch": 3, "at": "q = (2/11, 1/11, 1/11)", "equivalent_wavevectors": 24, "frequency_cm-1": 59, "speed_km_per_s": 4.9, "lifetime_ps": 66, "percent_of_heat": 1.2}, {"branch": 2, "at": "q = (1/11, 1/11, 0)", "equivalent_wavevectors": 12, "frequency_cm-1": 21, "speed_km_per_s": 3.1, "lifetime_ps": 260, "percent_of_heat": 1.1}, {"branch": 3, "at": "q = (5/11, 1/11, 0)", "equivalent_wavevectors": 24, "frequency_cm-1": 122, "speed_km_per_s": 4.3, "lifetime_ps": 81, "percent_of_heat": 1.1}], "heat_capacity_weighted_anharmonic_linewidth_percent_of_frequency": 0.068, "cubic_forces_at_classical_thermal_displacements_percent_of_harmonic": 7, "four_phonon_percent_of_heat_carrying_phonons_scattering": 9, "tunnelling_percent_of_conductivity": null}, "structure": {"cell": {"a": 6.361}, "sites": [["Ta", "2a", 0, 0, 0], ["W", "6b", 0, 0.5, 0.5], ["W", "8c", 0.25, 0.25, 0.25]], "relaxed_in": "r²SCAN", "starting_structure": "an ordered model of a disordered alloy, made by putting other elements into a structure from the Materials Project or the Crystallography Open Database and relaxing it with the learned potential PET-OMat"}, "ground_state": {"method": "r²SCAN", "program": "dft", "energy_above_hull_meV_per_atom": 2, "magnetic_order": "none"}, "notes_on_the_results": {"notes": ["Its phonons live so long that scattering by electrons, which is left out, may well dominate. So the conductivity may be several times too high, and fall too fast with temperature.", "The conductivity would be 13% higher without four-phonon scattering, and 12% lower in the relaxation-time approximation.", "Our own correction for the longest sound waves, which phono3py's mesh samples poorly, gives 3% of the conductivity.", "A separate calculation of its harmonic spectrum, by frozen waves, found no imaginary mode at its own wavevectors."]}, "run_times": {"this_property": ["Drawing of randomly displaced supercells: 1 s on 4 vCPUs (AMD EPYC).", "r²SCAN single point, 66 runs: from 12 s (24 atoms, 45 k-points) to 99 s (40 atoms, 96 k-points) on 16 vCPUs, summing to 34 min.", "phono3py and FourPhonon, phonon Boltzmann transport with three-phonon scattering and randomly sampled four-phonon processes, after a fit of force constants to given forces (8 atoms, 1,331 three-phonon q-points): 99 s on 16 vCPUs (Intel Xeon).", "Together these used 9.5 vCPU-hours."]}}